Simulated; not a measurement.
{"formula": "YCoBN", "space_group": "P4/nmm", "property": "optical response and colour of a metal", "method": {"name": "r²SCAN", "program": "dft", "known_error": "In our tests on 21 metals, its reflectance near 633 nm missed the measured one by 4 percentage points in the median, but by 19 to 28 in copper, TiN and AuAl₂, and in an earlier test by 38 in VN."}, "notes": ["The spectrum is that of independent particles, without local fields or spin–orbit coupling. The free electrons' damping isn't calculated, but taken as 0.1 eV. The transitions between bands are smeared by 0.1 eV, and their lifetimes, which would smooth peaks and dips, are left out.", "A reflectance is a flat surface's at normal incidence, and the colour is that of its mirror reflection in daylight. They and ε are means over polarisations. The film is free-standing and has that mean ε, and the sunlight is AM1.5G. The sphere is far smaller than the wavelength, and a value for a range is a mean over photon energy.", "The lowest plasmon is taken as the first energy at which ε₁ rises through zero with an ε₂ under 2, or under 5 if that zero is sharp. The strongest peak of energy loss can lie far higher. Over 8 eV ε₁ often grazes zero, so the plasmon can be many eV wide, and another zero could have counted. Its energy hasn't been tested against measurement."], "values": {"unscreened_plasma_energy_of_free_electrons_eV": 2.51, "least_unscreened_plasma_energy_over_polarisations_eV": 2.34, "polarisation_of_plasmon_and_onset": "none, as they are those of the mean ε", "lowest_plasmon_eV": 13.91, "interband_onset_eV": null, "reflectance_percent": {"450 nm": 40, "550 nm": 39, "633 nm": 43, "650 nm": 43}, "permittivity_at_633_nm": {"ε1": 3.2, "ε2": 12}, "interband_ε2": {"0.5 eV": 15, "0.75 eV": 20, "1 eV": 29, "1.25 eV": 26, "1.5 eV": 17, "2 eV": 12, "3 eV": 9.8, "5 eV": 5.2}, "colour_CIELAB": {"L*": 69, "a*": 3, "b*": 0, "C*": 3}, "sunlight_absorbed_by_an_opaque_piece_percent": 53, "daylight_through_a_10_nm_film_percent": 37, "width_of_hyperbolic_range_eV": 0.0, "absorption_of_a_small_sphere_in_water_um2_per_um3": {"400 to 700 nm": 19, "700 to 1350 nm": 6.4}, "mean_interband_ε2_from_800_to_2500_nm": 23}, "structure": {"origin_choice": 2, "cell": {"a": 3.465, "c": 7.458}, "sites": [["Y", "2c", 0.25, 0.25, 0.3314], ["Co", "2a", 0.75, 0.25, 0], ["B", "2c", 0.25, 0.25, 0.8519], ["N", "2c", 0.25, 0.25, 0.6482]], "relaxed_in": "r²SCAN", "starting_structure": "a calculated one, made by putting other elements into a structure from the Materials Project or the Crystallography Open Database and relaxing it with the learned potential PET-OMat"}, "ground_state": {"method": "r²SCAN", "program": "dft", "energy_above_hull_meV_per_atom": 0, "magnetic_order": "none"}, "notes_on_the_results": {"notes": ["The free electrons' plasma energy is 2.51 eV (2.6 across c and 2.3 along c). The mean ε₁ first rises through zero at 0.42 eV, but with an ε₂ of 19 that is too damped to count as a plasmon. The lowest zero that is sharp, or has little loss, is the plasmon at 13.91 eV.", "Up to 8 eV, the mean ε₂ of the transitions between bands has local peaks of 32 at 1.1 eV and 6.7 at 5.9 eV. It is already over 1 at 0.3 eV, the lowest energy that is looked at, so no onset is given. A clear window, in which it stays under 1 just above the plasmon, is looked for only where the plasmon lies under 5 eV.", "At 633 nm, depending on the polarisation, it reflects 42% across c and 44% along c, a contrast of 2 points.", "The absorption of a small sphere of it in water has no strong, clear peak between 0.5 and 5 eV, but rises to 39 μm² per μm³ by 5 eV. The sphere's plasmon needs ε₁ near −3.5 and a small ε₂.", "From 3.30 eV to 4.52 eV, ε₁ is negative for one polarisation and positive for another, and that is the widest of several such stretches. But to count as hyperbolic it has to be larger in size than ε₂ in both, and no such range is 0.05 eV wide. Within that stretch it comes nearest at 3.72 eV, where ε is 3.1 + 5.3i across c and −1.4 + 9.4i along c."]}, "run_times": {"this_property": ["r²SCAN single point with independent-particle optics (8 atoms, 648 k-points, 50 empty bands, k·p interpolation between the k-points): 21 min on 4 vCPUs (AMD EPYC)."]}}